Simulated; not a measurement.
{"formula": "LiPuBr5", "space_group": "C2/c", "property": "Bader charges", "method": {"name": "r²SCAN+U (U = 1 eV on Pu), with Bader's analysis of the density", "program": "our DFT code", "known_error": "In our tests on over 100 crystals, our DFT code's and VASP's mean charges of an element differed by 0.01 e in the median, and by about 0.3 e at most, in perchlorates, where our DFT code's match a calculation with all the electrons."}, "notes": ["A Bader charge is not an oxidation state: in a salt it's usually smaller, and in an alloy it also counts how the atoms share the space.", "Our own script averages the atoms' charges, and gives any maximum of the density on a bond between two like atoms of a non-metal or metalloid to those atoms.", "The values leave out spin–orbit coupling.", "The remaining notes are on the crystal's structure and ground state.", "r²SCAN+U can choose the wrong magnetic order, or give one to a crystal that really has none."], "caution": "The crystal's structure or ground state is in some doubt; see the notes after the results.", "values": {"mean_charges_e": {"Li": 0.9, "Pu": 2.12, "Br": -0.6}, "mean_basin_volumes_Å3": {"Li": 4.0, "Pu": 19.5, "Br": 42.6}}, "structure": {"cell": {"a": 10.891, "b": 10.001, "c": 10.493, "beta": 117.75}, "sites": [["Li", "4e", 0, 0.1289, 0.25], ["Pu", "4c", 0.25, 0.25, 0], ["Br", "4e", 0, 0.68, 0.25], ["Br", "8f", 0.114, 0.3015, 0.1572], ["Br", "8f", 0.17, 0.0119, 0.4767]], "relaxed_in": "r²SCAN+U (U = 1 eV on Pu)", "starting_structure": "a calculated one from the Alexandria database"}, "ground_state": {"method": "r²SCAN+U", "program": "our DFT code", "energy_above_hull_meV_per_atom": 55, "magnetic_order": "ferromagnetic", "kind_of_order_is_decided_in_this_method": false}, "notes_on_the_results": {"notes": ["The basins leave out 6% of the cell, where the density is under 0.001 electrons per bohr³.", "The remaining notes are on the crystal's structure and ground state.", "The ground state's moments on plutonium are the spins alone, without the orbital moments that spin–orbit coupling brings. The real moments on plutonium, and their order, may be quite different, or they may vanish.", "The magnetic order is undecided, since the lowest states are too close to rank with confidence.", "The gap depends on the order: in r²SCAN+U and on the same k-points, another state, with opposed spins and no net moment, has a gap that is 0.10 eV wider."]}, "run_times": {"this_property": ["Our DFT code, r²SCAN+U single point with Bader charges (14 atoms, 96 k-points, spin-polarised): 72 s on 16 vCPUs (Intel Xeon)."]}}